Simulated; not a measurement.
{"formula": "BiSe2", "space_group": "C2/m", "property": "infrared spectrum", "method": {"name": "r²SCAN+rVV10, from the harmonic vibrations at Γ and the Born charges, with the response to a field in r²SCAN", "program": "dft", "known_error": "In our tests of r²SCAN on 200 measured infrared and Raman lines of 41 crystals, half of the frequencies were within 1.6% and nine in ten within 7%, soft ones worst, but no intensity was compared with a measurement."}, "notes": ["By symmetry, the optical modes are 6Ag + 3Bg, seen in Raman spectra alone; and 2Au + 4Bu, seen in infrared spectra alone.", "Only a few kinds of bond are examined in naming a mode's motion, so it may also stretch others.", "The lines are at their harmonic, transverse frequencies. Stability away from Γ wasn't calculated. Intensities are areas, averaged over directions and for a mole of the formula as it's written. A relative one has the largest as 100, and is null where symmetry forbids the line. Brackets give the direction of the field that is absorbed. Only the main shares of the kinetic energy are given.", "The remaining notes are on the crystal's structure and ground state.", "A crystal with this formula and space group has been made, but this one began from another, predicted structure, and needn't have the same arrangement of atoms.", "The ground state's two gaps alone don't show whether spin–orbit coupling has inverted the bands.", "Without spin–orbit coupling, the gap in r²SCAN+rVV10 of a compound of Pb, Bi or Po can be far wider than the real one, as it is in PbTe and Bi₂Te₃.", "With spin–orbit coupling a gap in r²SCAN+rVV10 is usually too narrow, unless the bands are inverted, so it needn't be nearer the real one than the gap without."], "caution": "Some of these results are doubtful; see the notes after them.", "structure": {"cell": {"a": 10.944, "b": 4.174, "c": 9.276, "beta": 127.7}, "sites": [["Bi", "4i", 0.0419, 0, 0.3251], ["Se", "4i", 0.3126, 0, 0.3795], ["Se", "4i", 0.4181, 0, 0.0426]], "relaxed_in": "r²SCAN+rVV10", "starting_structure": "a calculated one from the Alexandria database"}, "values": {"infrared_active_lines": 6, "strongest_line_cm-1": 60, "its_intensity_km_per_mol": 487, "total_intensity_km_per_mol": 938, "highest_polar_longitudinal_frequency_cm-1": 197, "lines": [{"frequency_cm-1": 38, "symmetry": "Bg", "relative_intensity": null, "raman_active": true, "kinetic_energy": "Bi 94%"}, {"frequency_cm-1": 55, "symmetry": "Bu (⊥ b)", "relative_intensity": 6, "raman_active": false, "kinetic_energy": "Se 84%, Bi 16%", "motion": "shifts Se₂ groups"}, {"frequency_cm-1": 60, "symmetry": "Au (∥ b)", "relative_intensity": 100, "raman_active": false, "kinetic_energy": "Se 57%, Bi 43%", "motion": "stretches Bi–Se"}, {"frequency_cm-1": 67, "symmetry": "Ag", "relative_intensity": null, "raman_active": true, "kinetic_energy": "Bi 83%, Se 17%"}, {"frequency_cm-1": 78, "symmetry": "Ag", "relative_intensity": null, "raman_active": true, "kinetic_energy": "Bi 69%, Se 31%"}, {"frequency_cm-1": 103, "symmetry": "Bg", "relative_intensity": null, "raman_active": true, "kinetic_energy": "Se 99%", "motion": "stretches Bi–Se"}, {"frequency_cm-1": 119, "symmetry": "Au (∥ b)", "relative_intensity": 0, "raman_active": false, "kinetic_energy": "Se 100%", "motion": "shifts Se₂ groups"}, {"frequency_cm-1": 121, "symmetry": "Bu (⊥ b)", "relative_intensity": 38, "raman_active": false, "kinetic_energy": "Se 63%, Bi 37%", "motion": "stretches Bi–Se"}, {"frequency_cm-1": 128, "symmetry": "Ag", "relative_intensity": null, "raman_active": true, "kinetic_energy": "Se 83%, Bi 17%", "motion": "stretches Bi–Se"}, {"frequency_cm-1": 131, "symmetry": "Bg", "relative_intensity": null, "raman_active": true, "kinetic_energy": "Se 95%", "motion": "turns Se₂ groups"}, {"frequency_cm-1": 137, "symmetry": "Bu (⊥ b)", "relative_intensity": 6, "raman_active": false, "kinetic_energy": "Se 93%", "motion": "shifts Se₂ groups"}, {"frequency_cm-1": 146, "symmetry": "Ag", "relative_intensity": null, "raman_active": true, "kinetic_energy": "Se 82%, Bi 18%", "motion": "turns Se₂ groups"}, {"frequency_cm-1": 170, "symmetry": "Bu (⊥ b)", "relative_intensity": 43, "raman_active": false, "kinetic_energy": "Se 74%, Bi 26%", "motion": "stretches Bi–Se"}, {"frequency_cm-1": 191, "symmetry": "Ag", "relative_intensity": null, "raman_active": true, "kinetic_energy": "Se 87%", "motion": "stretches Bi–Se"}, {"frequency_cm-1": 268, "symmetry": "Ag", "relative_intensity": null, "raman_active": true, "kinetic_energy": "Se 100%", "motion": "stretches Se–Se"}]}, "ground_state": {"method": "r²SCAN+rVV10", "program": "dft", "energy_above_hull_meV_per_atom": 41, "magnetic_order": "none"}, "notes_on_the_results": {"notes": ["The Born charges, as means over directions and each element's atoms, are 5.01 for Bi and −2.51 for Se. A line's dipole needn't follow from the mean Born charges, since their principal values run from 3.94 to 6.69 for Bi and from −3.63 to −0.39 for Se.", "Spin–orbit coupling more than halves the gap in r²SCAN+rVV10, so these values, which leave it out, may be far off.", "The remaining notes are on the crystal's structure and ground state.", "Another structure of this formula, one from the Materials Project in space group C2/m too but with its atoms arranged differently, lies 26 meV per atom below the crystal."]}, "run_times": {"this_property": ["r²SCAN+rVV10 finite-difference Γ-point phonons with their ground state (6 atoms, 240 k-points): 57 s on 16 vCPUs (AMD EPYC).", "r²SCAN DFPT permittivity and Born charges with their ground state (6 atoms, 240 k-points, further k-points of its own for the field's response): 63 s on 16 vCPUs (AMD EPYC).", "Together these used 32 vCPU-minutes."]}}